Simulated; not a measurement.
{"formula": "Mg2GaSi", "space_group": "P2_1/m", "property": "electric field gradients and quadrupole couplings", "method": {"name": "r²SCAN", "program": "dft", "known_error": "In our tests on 74 crystals, 83 quadrupole couplings of various elements lay typically 10% from the measured ones, and within 25% four times in five, though small ones can be far off."}, "notes": ["The gradients are for atoms at rest. Vzz is the tensor's principal value of largest size. A coupling is the size of eQVzz/h, for the isotope's tabulated quadrupole moment Q (Stone, IAEA, INDC(NDS)-0833, 2021). A site's number counts its element's sites in the structure's order."], "caution": "Some of these results are doubtful; see the notes after them.", "structure": {"cell": {"a": 5.194, "b": 3.915, "c": 7.784, "beta": 104.09}, "sites": [["Mg", "2e", 0.2008, 0.25, 0.4293], ["Mg", "2e", 0.7113, 0.25, 0.9317], ["Ga", "2e", 0.6263, 0.25, 0.2895], ["Si", "2e", 0.1387, 0.25, 0.7896]], "relaxed_in": "r²SCAN", "starting_structure": "a calculated one from the Alexandria database"}, "values": {"sites": {"Mg1": {"Vzz_1e21_V_per_m2": -0.84, "asymmetry": 0.37, "isotope": "25Mg", "quadrupole_coupling_size_MHz": 4.05, "highest_NQR_line_MHz": 1.18}, "Mg2": {"Vzz_1e21_V_per_m2": -0.71, "asymmetry": 0.46, "isotope": "25Mg", "quadrupole_coupling_size_MHz": 3.43, "highest_NQR_line_MHz": 0.99}, "Ga": {"Vzz_1e21_V_per_m2": -2.25, "asymmetry": 0.32, "Vzz_axis": "towards a neighbouring Mg", "isotope": "69Ga", "quadrupole_coupling_size_MHz": 9.3, "highest_NQR_line_MHz": 4.73}, "Si": {"Vzz_1e21_V_per_m2": 0.95, "asymmetry": 0.97}}}, "ground_state": {"method": "r²SCAN", "program": "dft", "energy_above_hull_meV_per_atom": 54, "magnetic_order": "none"}, "notes_on_the_results": {"notes": ["By Löwdin's projections, Ga's p orbital along the axis of Vzz holds 1.08 electrons, and the two across it 1.02 each on average. These counts move charge from anions to cations, so they compare only between sites with like neighbours, and to about 0.03 electron. In our tests an imbalance of under 0.2 electron followed the gradient poorly.", "At Mg1, Mg2 and Si, a coarser mesh of k-points may change the gradient by up to a quarter, or by 0.04 × 10²¹ V/m² where it is small.", "Where the asymmetry is near 1, Vzz's sign and axis say little.", "The remaining notes are on the crystal's structure and ground state.", "Another structure of this formula, one built by analogy with a form of Ca₂GaSi, in space group Amm2, lies 7 meV per atom below the crystal."]}, "run_times": {"this_property": ["r²SCAN single point with electric field gradients, 2 runs (8 atoms): 7 s (1,188 k-points) and 16 s (2,574 k-points) on 16 vCPUs (AMD EPYC).", "r²SCAN single point (8 atoms, 560 k-points): 10 s on 16 vCPUs (Intel Xeon).", "Together these used 8.8 vCPU-minutes."]}}